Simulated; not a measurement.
{"subject": "A step of wet etching: the Ga–N bond of GaCl₂(H₂O)–NHGa(OH)₂(H₂O), attacked in water by OH⁻, with 3 further water molecules", "context": "The cluster is a free molecule that stands for one site of GaN, with no lattice to hold it. A metal starts with at most four neighbours here, fewer than it has in many solids, and so may react far more easily than its film. Its levels include its uptake of water, which is taken to be fast, so they aren't like for like with a nonmetal's. It can take up only the case's own few waters, which it shares with any second metal, so it may still have too few. The etchant is met in TMAH, KOH and ammonia baths. Clusters and etchants are crossed systematically, so this needn't be a workable etch, and one step's rate isn't a film's etch rate.", "cluster_smiles": "[OH][Ga]([OH])(<-[OH2])[NH:2][Ga:1](<-[OH2])([Cl])[Cl]", "etchant_smiles": "[OH-:3]", "numbered_atoms": "1 is the centre, 2 leaves it, and 3 or an atom like it attacks. Protons on N, O, S and halogens are free to move, so the names are of the starting forms.", "total_charge": -1, "method": {"search": "A learned potential (OrbMol-v2), with a correction for the solvent that we fitted to DFT, searched at random for the complexes, intermediates and saddles, with protons passing directly or by way of the other molecules. It kept only paths on which the named etchant breaks the named bond, though a water may bind the centre too, and which leave the cluster's other bonds whole. So an attack by another of the molecules, on another bond or on a capping group may be faster. It also left out structures with a further bridge to a metal, which can be much lower. Most of that search ran on a quicker network that we taught to copy the potential, which then refined the lowest. A second search tried more of the waters on each metal, and other ways of sharing them and their protons, at the minima and saddles of the likelier paths, and a third did so again at those that then seemed to decide the barrier. DFT converged those that seemed clearly lower, and ωB97M-V chose among them. B3LYP-D4 binds each of a metal's ligands about 10 kJ/mol more weakly than ωB97M-V. That, and its liking for H₃O⁺, were then allowed for in choosing those forms, the paths and the side wells. All structures are closed shells, so no path by way of radicals, or of the solid's own electrons and holes, was searched.", "structures_and_vibrations": "B3LYP-D4 in PySCF, in a C-PCM continuum of water with SMD's radii (but at least 2 Å for metals), then converged the lowest candidates, followed each saddle downhill to both its ends by relaxations in short steps, and gave the vibrations, by differences of its forces. Its basis is def2-SVP on H to F, and def2-TZVP on heavier atoms without the main groups' f functions, with diffuse functions on N, chalcogens and halogens. Every structure, vibration and energy here is from DFT or beyond. ", "energies": "Final energies are single points by PySCF, in the def2-TZVPD basis with density fitting, in SMD's continuum of water at 25 °C, with SMD18's radii for Br and I and at least 2 Å for each metal. Elements past Kr have def2's scalar-relativistic core potentials, and there is no other relativity, no spin–orbit coupling and no counterpoise correction. The second continuum is C-PCM, with 1.2 times the van der Waals radii (1.32 Å for H, and at least 2.4 Å for metals) and no surface tensions. The values in a vacuum are on the same structures. There most ions with two or more negative charges don't bind their last electrons, which only the basis holds in. CCSD(T) is a composite estimate of its basis limit in a vacuum, with ωB97M-V's solvation energy added: Hartree–Fock in quadruple zeta, MP2's correlation extrapolated from triple and quadruple zeta (both by PySCF), and Psi4's DLPNO-CCSD(T) less its local MP2 in triple zeta, with its normal cut-offs, but for a tight one on pairs and looser ones on triples. The bases are jun-cc-pV(n+d)Z for H, B to F and Al to Cl, cc-pwCVnZ for the d block, and aug-cc-pwCVnZ less its highest diffuse shell for the heavier p block, with core potentials from Cu on. The d block's outer cores and the heavier p block's d shells are correlated, and other cores are frozen. On 14 small reactions of ours, the local approximation was 0.014 eV (0.6% of their mean size) from canonical CCSD(T) on average, and at most 0.04 eV (3%), and bound every complex a little too weakly.", "charges_and_bond_orders": "Charges, Wiberg's bond orders (both in intrinsic atomic orbitals) and frontier levels are ωB97M-V's in SMD. Atoms are numbered by their lines in that point's own structure, and angles are in degrees.", "free_energies": "A free energy adds to each method's energy the zero-point and thermal terms of a rigid rotor and harmonic oscillator, with Grimme's free-rotor entropy for soft modes, at 1 mol/L. Each state is the lowest arrangement that was found for it, with no symmetry number or entropy of conformers, so values are for one bond. Changes of conformer and of hydrogen bonds, the moves of protons away from an intermediate's centre or within the reactants' and products' complexes, and a metal's uptake of water are all taken to be fast.", "barriers_and_rates": "The barrier is the largest rise in free energy along the path, from the separate reactants, their complex, or any intermediate that is reached before that rise's top. B3LYP-D4, with estimated thermal terms, judges which minima off the path are so reached. But where such a minimum seemed deep enough to raise the barrier, and its way in lay within about 30 kJ/mol of that top, ωB97M-V at 25 °C settles it for all methods. Every method's barrier is along the path that is lowest by ωB97M-V, which needn't be its own lowest. Rates are Eyring's, with no tunnelling or recrossing. The continuum is that of pure water at 25 °C at every temperature, which is a rough stand-in for a hot or concentrated bath, and its own entropy is counted in the energy. Bringing molecules together costs a gas's entropy here, so a barrier from the separate reactants probably grows too fast with temperature, by roughly 15 kJ/mol in 100 K, and these rates give no reliable activation energy."}, "known_errors": "These calculations missed their check against measurements, in every method. On 31 measured rates of molecules in water, ωB97M-V's barriers are 13 kJ/mol (17%) off on average, which is over a hundredfold in rate. It orders 49 of 53 clearly different pairs of molecules' rates rightly, but its differences are about as far off as the measured ones are large. Against 19 etch rates of Si, Ge and their compounds, each taken as one site's barrier, it's 27 kJ/mol (30%) off, and orders only 16 of 21 clear pairs rightly, so it doesn't predict selectivities. Its 22 activation energies are 30 kJ/mol (51%) too low on average. No molecule tested an oxidation, fluoride's attack on Si, or any bond of Si or Ge but Si–O, and nothing tested HfO₂, ZrO₂, a low-k film or any III–V compound but AlN. For metals, ωB97M-V's barriers are 15 kJ/mol (29%) too low on average for eight exchanges on dissolved Al and Ga. Against nine etch rates of metals' oxides they are 44 (54%) too low, and order only 8 of 14 clear pairs rightly. Water's own path also runs in such a bath, so a barrier above water's doesn't mean that this etchant slows the step. In our own tests, three new searches in place of the one, with an earlier and less thorough way of following them up, moved 102 barriers by 4 kJ/mol (6%) on average, 13 of them by over 10, and by at most 26. Converging and vibrating the structures again in a triple-zeta basis on every atom moved 21 smaller cases' barriers by 1.2 kJ/mol (1.4%) on average, and by at most 4. The forces leave out the grid's response. Adding it, on a finer grid, moved 34 structures' free energies by 0.3 kJ/mol on average (0.4% of a typical barrier), and by at most 3.", "separate_reactants": {"about": "The zero of every level is the cluster alone at 1 mol/L, and the etchant together with its waters at 1 mol/L, each in the continuum. The cluster's form has NH₂(Ga)(Ga) and OH(Ga) in place of the named form's NH(Ga)(Ga) and OH₂(Ga), since none was found that is clearly lower by ωB97M-V. Its metal has taken up no more water there, so the other levels include any that it then binds.", "cluster": {"centre": "Ga6", "centre's_charge": 1.06, "centre's_neighbours": [{"atoms": "Ga6–N5", "group": "NH₂(Ga), which leaves", "length_ang": 1.967, "bond_order": 0.54, "charge": -0.95, "hydrogen_bonds_accepted": 0}, {"atoms": "Ga6–O7", "group": "OH", "length_ang": 1.862, "bond_order": 0.61, "charge": -0.86, "hydrogen_bonds_accepted": 1, "angle_from_the_leaving_atom": 102}, {"atoms": "Ga6–Cl8", "group": "Cl", "length_ang": 2.211, "bond_order": 0.84, "charge": -0.42, "hydrogen_bonds_accepted": 0, "angle_from_the_leaving_atom": 110}, {"atoms": "Ga6–Cl9", "group": "Cl", "length_ang": 2.213, "bond_order": 0.82, "charge": -0.42, "hydrogen_bonds_accepted": 0, "angle_from_the_leaving_atom": 109}], "highest_filled_eV": -10.791, "lowest_empty_eV": 0.265}, "etchant_with_its_waters": {"molecules": "OH⁻ + 3 H₂O", "highest_filled_eV": -9.85}}, "mechanism": "hydrolysis, in which the metal's uptake of water isn't counted as a step of its own", "lowest_path_found": [{"point": "the reactants' complex", "molecules": "Ga₂H₆NO₄Cl₂⁻ + 4 H₂O", "free_energy_at_25_C_kJ_per_mol": {"ωB97M-V": -59.4, "PBE0-D3(BJ)": -57.2, "r²SCAN-D4": -61.2, "LC-ωPBE-D3(BJ)": -50.7, "ωB97M-V in C-PCM": -79.1}, "energy_without_thermal_terms_by_ωB97M-V_kJ_per_mol": -141.8, "centre": "Ga6", "centre's_charge": 1.04, "centre's_neighbours": [{"atoms": "Ga6–N5", "group": "NH₂(Ga), which leaves", "length_ang": 1.957, "bond_order": 0.54, "charge": -0.96, "hydrogen_bonds_accepted": 0}, {"atoms": "Ga6–O7", "group": "OH", "length_ang": 1.837, "bond_order": 0.67, "charge": -0.9, "hydrogen_bonds_accepted": 1, "angle_from_the_leaving_atom": 113}, {"atoms": "Ga6–Cl8", "group": "Cl", "length_ang": 2.232, "bond_order": 0.79, "charge": -0.44, "hydrogen_bonds_accepted": 0, "angle_from_the_leaving_atom": 107}, {"atoms": "Ga6–Cl9", "group": "Cl", "length_ang": 2.228, "bond_order": 0.81, "charge": -0.44, "hydrogen_bonds_accepted": 0, "angle_from_the_leaving_atom": 108}]}, {"point": "saddle 1", "what": "Between the two ends of its descents, Ga6–N5 breaks.", "unstable_mode_per_cm": "140i", "that_mode_mostly_changes": ["N5–Ga6"], "free_energy_at_25_C_kJ_per_mol": {"ωB97M-V": -0.3, "PBE0-D3(BJ)": 6.3, "r²SCAN-D4": -3.2, "LC-ωPBE-D3(BJ)": 13.9, "ωB97M-V in C-PCM": -25.6}, "energy_without_thermal_terms_by_ωB97M-V_kJ_per_mol": -84.1, "centre": "Ga6", "centre's_charge": 1.03, "centre's_neighbours": [{"atoms": "Ga6–N5", "group": "NH₂(Ga), which leaves", "length_ang": 2.883, "bond_order": 0.12, "charge": -0.99, "hydrogen_bonds_accepted": 0}, {"atoms": "Ga6–O7", "group": "OH", "length_ang": 1.877, "bond_order": 0.57, "charge": -0.84, "hydrogen_bonds_accepted": 2, "angle_from_the_leaving_atom": 78}, {"atoms": "Ga6–Cl8", "group": "Cl", "length_ang": 2.277, "bond_order": 0.74, "charge": -0.49, "hydrogen_bonds_accepted": 0, "angle_from_the_leaving_atom": 173}, {"atoms": "Ga6–Cl9", "group": "Cl", "length_ang": 2.234, "bond_order": 0.78, "charge": -0.45, "hydrogen_bonds_accepted": 0, "angle_from_the_leaving_atom": 82}, {"atoms": "Ga6–O10", "group": "OH", "length_ang": 1.853, "bond_order": 0.64, "charge": -0.89, "hydrogen_bonds_accepted": 1, "angle_from_the_leaving_atom": 74}]}, {"point": "the products' complex", "molecules": "GaH₆NO₃ + GaH₂O₂Cl₂⁻ + 3 H₂O", "free_energy_at_25_C_kJ_per_mol": {"ωB97M-V": -68.7, "PBE0-D3(BJ)": -65.9, "r²SCAN-D4": -73.5, "LC-ωPBE-D3(BJ)": -59.6, "ωB97M-V in C-PCM": -87.8}, "energy_without_thermal_terms_by_ωB97M-V_kJ_per_mol": -152.2, "centre": "Ga6", "centre's_charge": 1.03, "centre's_neighbours": [{"atoms": "Ga6–N5", "group": "NH₃(Ga), which leaves", "length_ang": 3.701, "bond_order": 0, "charge": -0.8, "hydrogen_bonds_accepted": 0}, {"atoms": "Ga6–O7", "group": "OH", "length_ang": 1.848, "bond_order": 0.64, "charge": -0.91, "hydrogen_bonds_accepted": 1}, {"atoms": "Ga6–Cl8", "group": "Cl", "length_ang": 2.259, "bond_order": 0.74, "charge": -0.45, "hydrogen_bonds_accepted": 1}, {"atoms": "Ga6–Cl9", "group": "Cl", "length_ang": 2.231, "bond_order": 0.8, "charge": -0.45, "hydrogen_bonds_accepted": 0}, {"atoms": "Ga6–O12", "group": "OH", "length_ang": 1.844, "bond_order": 0.66, "charge": -0.93, "hydrogen_bonds_accepted": 1}]}], "barrier": {"at_25_C_kJ_per_mol": {"ωB97M-V": 59.1, "PBE0-D3(BJ)": 63.5, "r²SCAN-D4": 58.0, "LC-ωPBE-D3(BJ)": 64.6, "ωB97M-V in C-PCM": 53.5}, "range_over_the_methods_kJ_per_mol": 11.1, "that_range_as_percent_of_ωB97M-V's_barrier": 19, "by_ωB97M-V_it_runs": "from the reactants' complex to saddle 1", "its_parts_by_ωB97M-V_kJ_per_mol": {"energy_in_a_vacuum": 70.2, "the_continuum": -12.5, "zero_point_energy": -2.3, "thermal_enthalpy": -3.0, "minus_T_times_entropy": 6.7}, "the_same_rise_by_the_structures'_B3LYP-D4_kJ_per_mol": 64.2}, "rates": [{"celsius": 25, "barrier_by_ωB97M-V_kJ_per_mol": 59.1, "log10_of_the_rate_per_second_with_1_mol_per_L_of_etchant": {"ωB97M-V": 2.4, "PBE0-D3(BJ)": 1.7, "r²SCAN-D4": 2.6, "LC-ωPBE-D3(BJ)": 1.5, "ωB97M-V in C-PCM": 3.4}}, {"celsius": 80, "barrier_by_ωB97M-V_kJ_per_mol": 60.0, "log10_of_the_rate_per_second_with_1_mol_per_L_of_etchant": {"ωB97M-V": 4.0, "PBE0-D3(BJ)": 3.3, "r²SCAN-D4": 4.1, "LC-ωPBE-D3(BJ)": 3.2, "ωB97M-V in C-PCM": 4.8}}], "net_reaction": {"about": "That bond's reaction with the neutral reagent, between separate molecules in the continuum with no explicit water, each at 1 mol/L but for water, which is pure. The form of [OH][Ga]([OH])(<-[OH2])[NH][Ga](<-[OH2])([Cl])[Cl] that is used has NH₂(Ga)(Ga) and OH(Ga) in place of the named form's NH(Ga)(Ga) and OH₂(Ga), since none was found that is clearly lower by ωB97M-V. The form of [NH2][Ga]([OH])([OH])<-[OH2] that is used has NH₃(Ga) and OH(Ga) in place of the named form's NH₂(Ga) and OH₂(Ga), since none was found that is clearly lower by ωB97M-V. Against eight measured equilibria, ωB97M-V's net reactions are 28 kJ/mol (109%) too favourable for the four in which HF replaces a borate's OH, and 6 (47%) off on average for the rest.", "smiles": "O + [OH][Ga]([OH])(<-[OH2])[NH][Ga](<-[OH2])([Cl])[Cl] >> [NH2][Ga]([OH])([OH])<-[OH2] + [OH][Ga](<-[OH2])([Cl])[Cl]", "free_energy_at_25_C_kJ_per_mol": {"ωB97M-V": -2.2, "PBE0-D3(BJ)": 5.1, "r²SCAN-D4": -0.3, "LC-ωPBE-D3(BJ)": 2.7, "CCSD(T)": -3.7, "ωB97M-V in C-PCM": 2.7}, "energy_without_thermal_terms_by_ωB97M-V_kJ_per_mol": 25.1}, "starts_in_the_search": 13080, "series": ["MCl₂(H₂O)–NHM(OH)₂(H₂O), in which what changes is the element M", "GaCl₂(H₂O)–NHGa(OH)₂(H₂O) with each etchant"], "structures_ang": {"the separate cluster": ["O -0.806 2.817 0.731", "Ga -0.280 1.371 -0.249", "O -0.263 1.582 -2.064", "O 1.573 0.936 0.286", "N -1.221 -0.248 0.352", "Ga -0.305 -1.973 0.116", "O 1.441 -1.564 0.618", "Cl -1.197 -3.506 1.437", "Cl -0.451 -2.572 -2.010", "H -0.575 3.653 0.298", "H -0.007 0.766 -2.522", "H -2.130 -0.288 -0.125", "H 1.878 1.396 1.087", "H -1.442 -0.135 1.349", "H 2.116 -2.152 0.248", "H 1.670 -0.081 0.448"], "the reactants' complex": ["O -1.529 1.706 -1.169", "Ga 0.089 0.956 -1.701", "O 0.853 1.794 -3.164", "O -0.193 -0.875 -1.938", "N 1.443 1.066 -0.269", "Ga 0.909 1.591 1.538", "O -0.277 0.423 2.316", "Cl 0.091 3.663 1.391", "Cl 2.733 1.591 2.817", "O 0.401 -2.112 1.857", "O -1.660 -2.217 -0.062", "O -2.619 0.250 0.842", "O 1.904 -2.024 -0.503", "H -1.420 2.624 -0.878", "H 0.189 2.012 -3.835", "H 0.189 -1.169 2.117", "H -0.344 -1.118 -2.863", "H 2.184 1.703 -0.581", "H -1.147 0.417 1.848", "H -1.160 -1.770 -0.790", "H 1.881 0.135 -0.209", "H 0.514 -2.608 2.680", "H -0.987 -2.334 0.643", "H -2.276 0.816 0.102", "H -2.406 -0.666 0.548", "H 1.180 -1.729 -1.102", "H 1.459 -2.126 0.365"], "saddle 1": ["O -1.122 -2.366 -1.635", "Ga -0.873 -0.591 -1.141", "O -2.206 0.582 -1.682", "O -1.081 -0.684 0.829", "N 0.883 0.014 -1.425", "Ga 2.404 0.244 1.014", "O 1.383 -1.297 1.343", "Cl 3.377 0.565 3.047", "Cl 4.108 -0.185 -0.366", "O 1.550 1.872 0.782", "O 1.195 -3.398 -0.483", "O -1.004 1.766 1.774", "O -2.221 2.940 -0.396", "H -1.941 -2.739 -1.277", "H -3.084 0.175 -1.639", "H 1.335 -2.673 0.168", "H -1.156 0.244 1.227", "H 0.942 0.783 -2.096", "H -0.176 -1.004 1.153", "H 1.585 -1.654 2.222", "H 1.493 -0.723 -1.781", "H 1.200 1.829 -0.123", "H 0.351 -3.143 -0.923", "H -0.049 1.865 1.525", "H -1.485 2.274 1.076", "H -3.142 3.222 -0.290", "H -2.266 2.081 -0.901"], "the products' complex": ["O -1.785 -1.594 -1.600", "Ga -0.952 -1.672 0.056", "O 0.894 -1.399 -0.045", "O -1.405 -3.229 0.937", "N -1.685 -0.071 0.964", "Ga 0.994 2.373 0.225", "O 1.581 0.945 1.240", "Cl 2.540 2.828 -1.357", "Cl 0.868 4.116 1.612", "O 1.960 -0.334 -2.305", "O -0.022 0.512 3.354", "O -0.668 2.154 -0.544", "O -0.644 0.556 -2.859", "H -1.620 -2.387 -2.131", "H 1.391 -2.169 0.268", "H 2.346 0.513 -2.023", "H -0.876 -3.353 1.739", "H -1.283 0.042 1.910", "H 1.393 0.094 0.775", "H 0.632 0.695 2.623", "H -2.704 -0.113 1.051", "H 1.606 -0.740 -1.471", "H 0.321 -0.272 3.808", "H -0.631 1.652 -1.391", "H -1.434 0.788 0.429", "H 0.300 0.282 -2.807", "H -1.120 -0.216 -2.461"]}, "run_times": ["search by a learned potential (OrbMol-v2) plus a model of solvation (27 atoms): 868 s on 32 vCPUs (AMD EPYC).", "convergence of saddles, with the descents to their ends, by B3LYP-D4 in C-PCM water, in PySCF (27 atoms): 1,008 s on 16 vCPUs (AMD EPYC).", "relaxation of the lowest candidates by B3LYP-D4 in C-PCM water, in PySCF, 2 runs (27 atoms): 590 to 691 s each on 16 vCPUs (AMD EPYC).", "search by a learned potential (OrbMol-v2) plus a model of solvation, 10 runs (11 to 27 atoms): 32 to 792 s each on 16 vCPUs (AMD EPYC, Intel Xeon).", "vibrations by B3LYP-D4 in C-PCM water, in PySCF, 3 runs (27 atoms): 927 to 1,686 s each on 32 vCPUs (AMD EPYC, Intel Xeon).", "def2-TZVPD single points in PySCF, in four functionals in SMD water, and in ωB97M-V also in C-PCM and a vacuum, 3 runs (27 atoms): 741 to 871 s each on 8 vCPUs (AMD EPYC).", "relaxation of the lowest candidates by B3LYP-D4 in C-PCM water, in PySCF (16 atoms): 287 s on 8 vCPUs (AMD EPYC).", "vibrations by B3LYP-D4 in C-PCM water, in PySCF (16 atoms): 391 s on 16 vCPUs (AMD EPYC).", "relaxation of the lowest candidates by B3LYP-D4 in C-PCM water, in PySCF, 4 runs (3 to 11 atoms): 17 to 157 s each on 4 vCPUs (AMD EPYC, Intel Xeon).", "vibrations by B3LYP-D4 in C-PCM water, in PySCF, 4 runs (3 to 11 atoms): 7 to 186 s each on 4 vCPUs (AMD EPYC).", "search by a learned potential (OrbMol-v2) plus a model of solvation, 2 runs (3 to 8 atoms): 10 to 155 s each on 4 vCPUs (AMD EPYC).", "def2-TZVPD single points in PySCF, in four functionals in SMD water, and in ωB97M-V also in C-PCM and a vacuum, 5 runs (3 to 16 atoms): 18 to 517 s each on 4 vCPUs (AMD EPYC)."]}